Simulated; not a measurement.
{"formula": "Mg2NiSi2", "space_group": "C2/m", "property": "relaxed structure and formation energy", "method": {"name": "r²SCAN", "program": "dft", "known_error": "On alloys and other crystals with few anions or none in our tests, it missed measured formation enthalpies by 0.05 eV per atom and volumes by 1.5% on average. Its competing phases and elements may have used any of our builds. Put on one zero, their energies agreed within 0.13 meV per atom in nine of ten, but about one magnetic run in fifty ended in another state."}, "notes": ["A learned potential took the relaxation's first steps, and DFT finished it. No distortion of lower symmetry was looked for, except any that an order of spins or orbitals brings, so the crystal may be unstable against one.", "The hull is built from a list of measured and predicted phases of these elements, in the same method. Most of those were relaxed by a learned potential and then loosely by DFT, which in a few left the potential's cell as it was.", "In our tests the cohesive energies of 22 transition metals missed by 0.4 eV per atom on average, and a compound carries its elements' errors in proportion.", "The states at the Fermi level are averaged over about 0.1 eV.", "A label such as Mg1 counts that element's sites, in the structure's order.", "The formation energy is relative to hcp Mg, ferromagnetic fcc Ni and diamond Si.", "Our list of phases has no other structure of this formula, so none was compared."], "structure": {"cell": {"a": 9.496, "b": 4.009, "c": 9.356, "beta": 117.81}, "sites": [["Mg", "4i", 0.0018, 0, 0.3276], ["Mg", "4i", 0.1919, 0, 0.1077], ["Ni", "4i", 0.2755, 0, 0.641], ["Si", "4i", 0.3553, 0, 0.4397], ["Si", "4i", 0.4876, 0, 0.1204]], "relaxed_in": "r²SCAN", "before_relaxation": {"source": "a calculated one from the Open Quantum Materials Database", "space_group": "C2/m", "cell": {"a": 9.449, "b": 4.02, "c": 9.421, "beta": 117.25}, "sites": [["Mg", "4i", 0.0005, 0, 0.3262], ["Mg", "4i", 0.1928, 0, 0.1092], ["Ni", "4i", 0.2766, 0, 0.6444], ["Si", "4i", 0.3555, 0, 0.4404], ["Si", "4i", 0.4867, 0, 0.1194]]}}, "values": {"formation_energy_eV_per_atom": -0.299, "energy_above_hull_meV_per_atom": 26, "cohesive_energy_eV_per_atom": 3.78, "band_gap_eV": 0.0, "states_at_fermi_level_per_eV_per_atom": 0.29, "unenhanced_sommerfeld_coefficient_mJ_per_K2_per_mol_of_atoms": 0.69, "density_g_per_cm3": 3.45, "volume_Å3_per_atom": 15.75, "magnetic_order": "none", "dimensions_of_bonding": 3, "is_polar": false, "nearest_neighbours_Å": {"Ni–Si": 2.29, "Mg–Si": 2.75}, "neighbours": {"Mg1": "7 Si at 2.75 to 3.01 Å, 4 Ni (1 at 2.78, 2 at 2.83 and 1 at 2.87 Å) and 4 Mg (1 at 3.24, 1 at 3.31 and 2 at 3.36 Å)", "Mg2": "6 Si (2 at 2.75, 2 at 2.83 and 2 at 2.84 Å), 2 Ni at 2.99 Å and 6 Mg at 3.24 to 3.37 Å", "Ni": "4 Si (2 at 2.29, 1 at 2.31 and 1 at 2.34 Å) and 6 Mg at 2.78 to 2.99 Å", "Si1": "3 Ni (2 at 2.29 and 1 at 2.34 Å), 1 Si at 2.44 Å and 6 Mg at 2.75 to 3.01 Å", "Si2": "1 Ni at 2.31 Å, 1 Si at 2.37 Å (Ni–Si–Si 116°) and 7 Mg (3 at 2.75, 2 at 2.83 and 2 at 2.84 Å)"}, "shortest_distances_of_other_pairs_Å": {"Ni–Ni": 3.17}, "lowest_mixture_of_other_formulas": [{"formula": "Mg2Si", "space_group": "Fm-3m", "share_of_atoms": 0.375, "formation_energy_eV_per_atom": -0.204, "structure_is_from": "the Materials Project"}, {"formula": "MgNiSi", "space_group": "Pnma", "share_of_atoms": 0.375, "formation_energy_eV_per_atom": -0.431, "structure_is_by_analogy": true}, {"formula": "MgNi3Si6", "space_group": "R-3m", "share_of_atoms": 0.25, "formation_energy_eV_per_atom": -0.349, "structure_is_by_analogy": true}], "energy_above_that_mixture_meV_per_atom": 26}, "notes_on_the_results": {"notes": ["The relaxed crystal is itself among the listed phases, one from OQMD.", "No lower state came from starting with parallel or opposed spins."]}, "run_times": {"relaxation_and_ground_state": ["The learned potential PET-OMat, first guess at the structure, which DFT may not use (10 atoms): 11 s on 4 vCPUs (AMD EPYC).", "r²SCAN single point, 4 runs (10 atoms): from 8 s (64 k-points, spin-polarised) to 11 s (240 k-points, light settings) on 4 vCPUs (AMD EPYC), summing to 39 s.", "r²SCAN single point, 9 runs: from 6 s (10 atoms, 240 k-points, spin-polarised, light settings) to 15 s (20 atoms, 120 k-points, spin-polarised, light settings) on 16 vCPUs (AMD EPYC), summing to 93 s.", "r²SCAN relaxation, 2 runs (10 atoms): 11 s (288 k-points, 6 steps) and 14 s (540 k-points, 4 steps) on 16 vCPUs (AMD EPYC).", "r²SCAN single point with band energies (10 atoms, 300 k-points, bands at 432 k-points): 12 s on 16 vCPUs (AMD EPYC).", "Together these used 38 vCPU-minutes."]}}